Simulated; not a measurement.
{"fragment": "I", "formula": "I", "covered_by": "I*, 6 in the cell, or 5.7 a nm²", "face": "δ-Ni₂Si(100)", "about": "Part of a network of reactions for the thermal atomic layer deposition of Ni2Si on itself. The slab was cut from the crystal at rev-vdW-DF2's lattice (a = 5.016, b = 3.715, c = 7.040 Å), and is 6.9 Å thick, with its lowest 44% of atoms held and Ni outermost. In rev-vdW-DF2 it had the lowest surface energy, by only 1 to 3%, of 57 endings of 9 low-index faces that aren't polar, each in its smallest cell, at chemical potentials midway between those of the film's equilibria with its two neighbouring solids. In rev-vdW-DF2's tests of this slab with Cl, CO and an adatom, a finer k-mesh than the energies' moved an energy of adsorption by up to 0.007 eV (0.5%), a wider cell (where the site was the same) by 0.009 eV (0.7%), and more held layers by 0.07 eV (5.0%), where the percentages are of those energies' mean size. The film is taken to be this form of the crystal, though it may grow in another, or be amorphous.", "method": "Plane-wave PAW DFT in our DFT code. rev-vdW-DF2 made the structures and vibrations, from starts that learned potentials proposed, and r²SCAN+rVV10, optB88-vdW and RPBE are single points on those structures. optB88-vdW is close kin to rev-vdW-DF2, so their agreement shows little. RPBE has no dispersion, so it binds large fragments too weakly, to the slab and to each other. A star marks what is adsorbed. Energies are electronic, with no zero-point energy unless they say so. PET-MAD ran with D3 dispersion. The slab is Ni48Si24, with its lowest 32 atoms held, in a cell of 1.05 nm² by 22.5 Å, with a dipole correction. Its k-mesh is 2×2 shifted for structures and 3×3 for energies, which are extrapolated from a Gaussian smearing of 0.2 eV. Each energy had a search for lower electronic states. rev-vdW-DF2's also tested for a magnet, and the other methods have spin only where it found one. In a bond or a structure the slab's atoms are marked (s) and the layer's (l), and z is from the slab's highest atom under the layer alone. Atoms count as bonded within 1.22 times the sum of their covalent radii plus 0.1 Å, and hollows of different stacking aren't told apart. Wavenumbers are with the slab held still, so by the reduced mass the stretch of a bond to one of its atoms is too low, by up to about half where that atom is much the lighter. The layer is held still too, so the stretch of a heavy atom's bond to one of its light atoms can be several times too low. The layer's copies are spectators, and whatever the equation names is added to them. Every structure has that same count, which stay whole on the slab but are arranged anew, and its energy is taken against the layer alone, as its own search arranged it, which needn't be the lowest way. What is added can squeeze the spectators into the rest of a small cell, which can cost more than on a wide face at this coverage. Only a metal atom that is added, bare or in a complex, may bond to spectators, and not if one of its ligands is their like. Any other bond to one counts as another species, and so as another step. Whether such a layer would form, or last at a process's temperature, isn't tested here.", "the_layer_alone_in_rev-vdW-DF2": {"copies_by_their_bonds": {"I to 1 Ni and 1 Si": 4, "I to 2 Ni": 2}}, "known_errors": ["Against 9 binding energies of H, O and small molecules on Ru, Rh and Ir, derived from measurements, the mean absolute error was 0.33 eV (29% of the mean size) in rev-vdW-DF2, 0.49 (43%) in r²SCAN+rVV10, 0.33 (29%) in optB88-vdW and 0.29 (25%) in RPBE. In rev-vdW-DF2, all of them were too strong. RPBE's error is mostly that of NH₃ and two alkanes, which it binds too weakly or not at all. In rev-vdW-DF2, 7 differences between them of over 0.2 eV (0.61 on average) were 25% off, and 100% had the right sign. So rev-vdW-DF2 missed our pass mark (0.2 eV and 25%, with differences under 50% off and 85% right in sign). Trends between faces are barely tested. No measured case had a halogen, a precursor or a large ligand, or was on Mo or a compound.", "That check is of clean faces. Among spectators only two values were checked, water's binding among O on Ru and CO's barrier to burning among O on Rh (with 0.44 of a layer, against the measured 0.5), and the mean absolute error was 0.18 eV (20% of the mean size) in rev-vdW-DF2, 0.33 (37%) in r²SCAN+rVV10, 0.18 (21%) in optB88-vdW and 0.27 (30%) in RPBE. These are too few for a pass.", "A lower arrangement may exist. A fragment that is no step's reactant has seldom had such a start.", "Of 161 random states and tops on covered faces, a search twice as long from another seed found one lower by over 0.1 eV for 29 (18%), by 1.12 eV at most, and only a higher one for 25. It found one for 1 of the 2 that had none.", "In 14 random cases with no spin in the narrower cells, VASP's r²SCAN+rVV10 gave the saddles' heights over their two ends within 0.008 eV of this program's on average (1.0% of their mean size), and 0.04 eV at worst."], "search": "The learned potential PET-MAD relaxed 64 starts, and then 32 changes to the lowest. Some were set aside, as it bonded to a spectator (9 starts). Another learned potential relaxed the lowest again. DFT relaxed 4 of the proposed structures.", "reaction": "I(g) → I*", "its_energy_eV": {"covered": {"rev-vdW-DF2": -2.29, "r²SCAN+rVV10": -2.5, "optB88-vdW": -2.13, "RPBE": -1.14, "range": "1.36 eV, 67% of their mean size (0.37 eV without RPBE)", "signs": "agree"}, "clean": {"rev-vdW-DF2": -3.11, "r²SCAN+rVV10": -3.24, "optB88-vdW": -3.06, "RPBE": -2.54}}, "rise_from_the_clean_face_eV": {"rev-vdW-DF2": 0.82, "r²SCAN+rVV10": 0.74, "optB88-vdW": 0.94, "RPBE": 1.39, "range": "0.65 eV, 67% of their mean size (0.20 eV without RPBE)", "signs": "agree"}, "in_rev-vdW-DF2": {"bonded": "I to 1 Ni and 1 Si", "bonded_on_the_clean_face": "I to 2 Ni", "bonds_to_the_slab_Å": {"I1–Ni(s)": [2.54], "I1–Si(s)": [2.78]}, "bader_charge_e": -0.24, "work_function_eV": {"the_layer_alone": 5.16, "with_it": 4.99}, "wavenumbers_cm-1": "54 71 119", "to_the_nearest_spectators_Å": ["I1–I(l) 3.84", "I1–I(l) 3.89", "I1–I(l) 3.89"], "structure_Å": "I1 0.00 0.00 1.70; Si(s) 0.83 1.14 -0.70; Ni(s) -0.74 -0.54 -0.67; I(l) 3.59 1.33 1.86; I(l) -1.18 -3.71 1.87; I(l) -2.81 2.68 1.68"}, "run_times": ["a search for a fragment's layers with the learned potential PET-MAD (82 atoms): 1,012 s on 16 vCPUs (AMD EPYC).", "anneals by molecular dynamics, and relaxations with a learned potential, and not DFT, 2 runs (78 to 79 atoms): 115 to 120 s each on one shared H100.", "relaxations with a learned potential, and not DFT, 3 runs (78 to 79 atoms): 1 s each on one shared H100.", "rev-vdW-DF2 relaxation of a slab in our DFT code, 13 runs (78 to 79 atoms): 44 to 137 s each on 16 vCPUs (AMD EPYC, Intel Xeon).", "rev-vdW-DF2 single point on a slab in our DFT code, with a search for lower electronic states, 5 runs (78 to 79 atoms): 29 to 562 s each on 16 vCPUs (AMD EPYC, Intel Xeon).", "a search for a fragment's poses with the learned potential PET-MAD (73 atoms): 57 s on 16 vCPUs (AMD EPYC).", "a search for a fragment's poses among spectators with the learned potential PET-MAD (79 atoms): 135 s on 16 vCPUs (AMD EPYC).", "r²SCAN+rVV10 single point on a slab in our DFT code, with a search for lower electronic states, 2 runs (78 to 79 atoms): 155 to 197 s each on 16 vCPUs (AMD EPYC, Intel Xeon).", "optB88-vdW single point on a slab in our DFT code, with a search for lower electronic states, 2 runs (78 to 79 atoms): 43 to 72 s each on 16 vCPUs (AMD EPYC).", "RPBE single point on a slab in our DFT code, with a search for lower electronic states, 2 runs (78 to 79 atoms): 44 to 60 s each on 16 vCPUs (AMD EPYC).", "rev-vdW-DF2 force constants of an adsorbate by finite differences in our DFT code (79 atoms): 107 s on 16 vCPUs (Intel Xeon)."]}